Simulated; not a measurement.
{"formula": "InAlSb2", "space_group": "P-4m2", "property": "barrier to an ion's migration", "of": {"ion": "Al", "charge": 3, "mechanism": "vacancy", "path": "the easiest"}, "method": {"name": "HSE06 in a supercell, on paths from nudged elastic bands in the learned potential PET-MAD", "program": "The DFT code, with UPET 0.3.1 and ASE 3.30 for the paths", "known_error": "In our tests on 21 barriers of charged defects in insulators, nearly all of them vacancies, HSE06 missed the measured one by 0.16 eV on average and was too low in 17, where r²SCAN missed by 0.13 eV; none of those had a charge of over 2, for which supercells err more."}, "notes": ["The barrier is the least energy, above the lowest form of one isolated vacancy, at which the hops that were found join into an endless path. The energy to make the vacancy, its binding to other defects, and zero-point motion are left out.", "The potential's own figures and the size corrections come from structures that the learned potential PET-MAD relaxed and DFT didn't. The potential was trained on r²SCAN, and has no notion of charge.", "Each energy has its own size correction, for the strain between the defect and its periodic copies, which the potential finds in a cell of 256 atoms. By a sum over point charges, the charge's interaction with its copies makes the barrier too high by about 0.9 eV divided by the static permittivity, which wasn't calculated.", "HSE06 samples the supercell's whole zone with one special k-point.", "The search follows a limited number of forms and hops, and can miss a lower path.", "Fixed settings of the search for hops, unless a run says otherwise: BFGS relaxes the defect's forms to 0.015 eV/Å or for 150 steps, whichever comes first. Each hop is first relaxed halfway along, in up to 5 of the roomiest ways past the atoms in between. Only hops that may bear on a barrier, and a few more, get a band, by one of those ways. Another way gets one only if its middle lies below that band's top, so a lower way can be missed. A band starts with 5 to 9 images between its ends, and has springs of 1 eV/Å² and the improved tangent. FIRE moves it to 0.3 eV/Å or for 25 steps, and then, with its top image climbing and looser limits for the others, to 0.04 eV/Å or for 80 steps. A band that passes a resting place is split there. A top image that hasn't settled is then moved on its own, by BFGS. A hop is given up if its ends relax to other places, if over 0.12 eV/Å is left on its top image, or if an atom jumps over 2.2 Å between images. In a larger cell BFGS relaxes each form and saddle to 0.01 eV/Å or for 110 steps, with a saddle kept from moving along its unstable mode, or along its band if none is found. It counts as lost there if its fastest atom's distance to one of its 4 nearest neighbours changes by over 0.3 Å. Any band still running 120 minutes into the search is stopped, and so is any relaxation at 180 minutes.", "Fixed settings of the denser bands in PET-MAD: up to 12 hops that still have no saddle, and may decide the easiest path or the barrier that was asked for, get such bands from two starts, and keep the lower. Those have 7 to 35 images between their ends, whatever number the run has set, and springs of 5 eV/Å². FIRE moves them whole for up to 250 steps, and only then do their top images climb, by BFGS. They are given up 220 minutes into the search, and in this potential the search's other two limits on time are 180 minutes longer than usual.", "Fixed settings of DFT's correction of a hop: it takes up to 10 quasi-Newton steps, which start from the potential's force constants and move no atom over 0.2 Å. They end once the next is predicted to change the energy by under 0.02 eV, or 0.06 after the last that is allowed, and that change is added. A saddle whose first forces reach 0.15 eV/Å (rms) is also tested by a step off it, if any step is left. HSE06 takes its own such steps after the semilocal functional's, from that one's geometry and force constants wherever it has settled the cell.", "The values leave out spin–orbit coupling.", "The remaining notes are on the crystal's structure and ground state.", "Without spin–orbit coupling, a narrow gap in r²SCAN+rVV10 of a compound of Sb, Te, Hg or Tl can be too wide as well as too narrow.", "With spin–orbit coupling a gap in r²SCAN+rVV10 is usually too narrow, so it needn't be nearer the real one than the gap without."], "values": {"barrier_eV": 1.89, "path_crosses_the_crystal": "in the ab plane", "hops_calculated_in_DFT": [{"between": "two Al sites", "length_Å": 4.48, "direction": "along a", "saddle_above_the_lowest_form_eV": 1.89}], "neighbours_of_the_moving_ion": {"at_the_limiting_saddle": "3 Sb at 2.55 to 2.86 Å, 2 more Sb at 3.27 Å and 2 In at 3.60 Å", "nearest_other_atom_there": "Sb at 4.15 Å", "nearest_Sb_there_had_they_not_moved": "2.18 to 3.03 Å", "nearest_Sb_when_it_is_on_its_lattice_site": "4 at 2.68 Å"}, "size_correction_in_the_barrier_eV": -0.09, "by_the_learned_potential_alone": {"barrier_eV": 1.54, "energies_along_the_limiting_hop_without_size_correction_eV": [0.0, 0.09, 0.3, 0.82, 1.37, 1.61, 1.62, 1.49, 0.73, 0.19, 0.0], "limiting_hop_bows_by_Å": 0.8}}, "structure": {"cell": {"a": 4.476, "c": 6.34}, "sites": [["In", "1a", 0, 0, 0], ["Al", "1c", 0.5, 0.5, 0.5], ["Sb", "2g", 0, 0.5, 0.2669]], "relaxed_in": "r²SCAN+rVV10", "starting_structure": "a calculated one from the Materials Project"}, "ground_state": {"method": "r²SCAN+rVV10", "program": "dft", "energy_above_hull_meV_per_atom": 8, "magnetic_order": "none"}, "notes_on_the_results": {"notes": ["The supercell has 64 atoms and repeats every 12.7 Å, with the crystal's lattice held. The vacancy is made by removing Al³⁺, against a uniform background charge, so no polaron goes with it. A real vacancy may take a lower charge than that. The lattice is r²SCAN+rVV10's, and HSE06's own could give another barrier. Nothing is added to HSE06 for the dispersion forces that the ground state's method has. The potential has no notion of charge, so its own energies may be those of another charge.", "For comparison, r²SCAN+rVV10 by the DFT code puts the limiting saddle 1.80 eV above the same form of the vacancy, with the same correction for the cell's size, where HSE06 has 1.89.", "On the vacancy as r²SCAN+rVV10 had relaxed it, HSE06 found forces of 0.03 eV/Å (rms), for which the change from relaxing, under 0.02 eV, was only estimated. On the saddle as r²SCAN+rVV10 had relaxed it, HSE06 found forces of 0.07 eV/Å (rms), and took 2 steps, which moved atoms by up to 0.22 Å.", "Of 5 candidate hops, the potential has a finished band for 4. With no correction for the cell's size, it has the limiting hop's top at 1.62 eV. The lowest hops that this calculation left to the potential are one of 6.33 Å along ⟨110⟩, with its top at 2.35 eV; one of 7.76 Å along ⟨101⟩, at 3.54 eV; one of 8.96 Å along ⟨111⟩, at 3.72 eV by a path that bows 2.4 Å. Those with no finished band include one of 6.34 Å along c, whose roughly relaxed middle lies at 2.92 eV.", "HSE06's barrier was sought only for the easiest path. In the semilocal functional, the easiest path takes 1.80 eV, and joining hops into one network in all three directions takes 2.71 eV, by a calculation that rests partly on structures which only the potential relaxed. The 2.71 eV is by Al's own sites alone, and a path by way of In's is probably lower.", "In the supercell the potential has 1.62 eV for the saddle that limits its own easiest path, and on the same structures, with no atom moved, a second potential, PET-OMat, has 1.47 eV.", "The remaining notes are on the crystal's structure and ground state.", "The crystal lies 8 meV per atom above another structure of this formula, one from Alexandria in space group I-42d."]}, "run_times": {"this_property": ["HSE06 single point, 5 runs: from 9 s (4 atoms, 75 k-points) to 1.7 min (63 atoms, 1 k-point, charged cell) on 16 vCPUs (AMD EPYC), summing to 6.5 min.", "The learned potential PET-MAD, relaxations and nudged elastic bands for a vacancy's hops, then single points of the smaller cell in PET-OMat (63 atoms, at least 4 paths, minima and saddles relaxed again with 255 atoms): 7.7 min on 16 vCPUs (Intel Xeon).", "The learned potential PET-MAD, finite-difference Hessian to precondition DFT's steps, 2 runs (63 atoms): 36 to 60 s each on 4 vCPUs.", "r²SCAN+rVV10 single point, 7 runs (63 atoms, 1 k-point, charged cell): 9 to 17 s each on 16 vCPUs (AMD EPYC), summing to 96 s.", "Together these used 4.3 vCPU-hours."]}}